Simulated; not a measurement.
{"formula": "Zr4CP2N", "space_group": "P-3m1", "property": "orbital make-up of the electronic states", "method": {"name": "r²SCAN, with Löwdin's projections of the states", "program": "our DFT code", "known_error": "In our tests on 61 crystals, our DFT code and VASP agreed within 0.05 eV on a centre and 1 point on a share nine times in ten, but another choice of orbitals often changes a share by 10 to 60% of itself, and typically moves a centre by 0.1 eV, or by 0.3 for an early metal's d and 0.7 for a metal's p."}, "notes": ["Our DFT code projects the states on free atoms' orbitals, made orthogonal by Löwdin's method, and our own script averages over energy, so counts and shares are approximate.", "A shell's centre is the mean energy of the middle 80% of its filled states, over all its element's atoms, and its marks are the means around their 10% and 90% points. Its count includes its share of the bonds, so a formally empty shell has one too.", "What a shell has below the lowest energy that is counted, as in the 2s bands of N, O and F, is left out, so its count can be short.", "Energies are from the Fermi level, and states are counted down to −12 eV. A shell may have gaps between its marks, so its centre is a mean and needn't be a level. Weight in a distant band can pull a mark far out, and the centre too.", "Densities of states are of both spins, and are converged to about 5%, except beside narrow peaks and in dips. Those at the Fermi level are averaged over about 0.1 eV, so beside a steep edge they take in its tail.", "The rest of the states lies in shells that aren't named, such as most elements' outer s, or in no orbital, as between the atoms. Most metals' empty p shells aren't projected on, so their neighbours' counts and shares take in part of that weight."], "structure": {"cell": {"a": 3.443, "c": 12.084}, "sites": [["Zr", "2d", "1/3", "2/3", 0.1051], ["Zr", "2d", "1/3", "2/3", 0.3982], ["C", "1a", 0, 0, 0], ["P", "2d", "1/3", "2/3", 0.7463], ["N", "1b", 0, 0, 0.5]], "relaxed_in": "r²SCAN", "starting_structure": "a calculated one from the Open Quantum Materials Database"}, "values": {"filled_shells": {"Zr 4d": {"electrons_per_atom": 2.8, "centre_eV": -3.07, "lower_mark_eV": -7.7, "upper_mark_eV": -0.5}, "C 2p": {"electrons_per_atom": 3.3, "centre_eV": -2.94, "lower_mark_eV": -4.4, "upper_mark_eV": -2.0}, "P 3p": {"electrons_per_atom": 3.8, "centre_eV": -3.13, "lower_mark_eV": -5.0, "upper_mark_eV": -1.2}, "N 2p": {"electrons_per_atom": 4.1, "centre_eV": -4.86, "lower_mark_eV": -5.9, "upper_mark_eV": -3.3}}, "states_at_the_fermi_level_per_eV_per_atom": 0.38, "mean_states_per_eV_per_atom_in_ranges_from_the_fermi_level": {"−1.5 to 0 eV": 0.35, "−0.3 to 0 eV": 0.39, "0 to 0.3 eV": 0.29, "0 to 1.5 eV": 0.3}, "shares_at_the_fermi_level_percent": {"Zr 4d": 83, "P 3p": 8, "C 2p": 3, "N 2p": 2, "the rest": 5}, "states_at_the_fermi_level_per_eV_per_atom_of_its_element": {"Zr 4d": 0.63, "C 2p": 0.089, "P 3p": 0.12, "N 2p": 0.046}}, "ground_state": {"method": "r²SCAN", "program": "our DFT code", "energy_above_hull_meV_per_atom": 96, "magnetic_order": "none"}, "notes_on_the_results": {"notes": ["Within 1.5 eV of the Fermi level the density of states, per eV and atom and averaged over about 0.1 eV, is highest (0.59) at the upper end of that range. Within 1.5 eV of the Fermi level it is lowest (0.14) at +0.55 eV."]}, "run_times": {"this_property": ["Our DFT code, r²SCAN single point with density of states (8 atoms, 432 k-points, 2,904-point k-mesh for the density of states): 7 s on 16 vCPUs (AMD EPYC)."]}}